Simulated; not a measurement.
{"formula": "Na2HfTe3O12", "space_group": "R-3m", "property": "effective masses", "method": {"name": "r²SCAN without spin–orbit coupling or phonons, as the bare bands' conductivity masses, averaged over each edge's carriers at 300 K", "program": "The DFT code and BoltzTraP2 26.3.1", "known_error": "In our tests against HSE06 with spin–orbit coupling, r²SCAN's mean masses were 8% off for the electrons of 12 semiconductors and 13% off for the holes of nine, which were mostly too light."}, "notes": ["A carrier's mass is the harmonic mean over directions.", "The distance to the next band is the least at one k-point, among the states within 0.1 eV of the edge.", "Coordinates of k are in the reciprocal axes of the conventional cell.", "The remaining notes are on the crystal's structure and ground state.", "The gap in r²SCAN is typically 20 to 30% too narrow, by our tests."], "values": {"electron_mass_mₑ": 0.44, "electron_masses_by_direction_mₑ": {"in the ab plane": 0.47, "along c": 0.39}, "electron_density_of_states_mass_mₑ": 0.43, "effective_density_of_conduction_states_at_300_K_per_cm3": 7.2e+18, "conduction_bottom_at": "Γ", "distance_to_the_next_conduction_band_eV": 3.1, "hole_mass_mₑ": 2.9, "hole_masses_by_direction_mₑ": {"in the ab plane": 5.3, "along c": 1.6}, "hole_density_of_states_mass_mₑ": 8.1, "effective_density_of_valence_states_at_300_K_per_cm3": 5.8e+20, "valence_top_at": "near k = (0.2, 0, 1.4)", "distance_to_the_next_valence_band_eV": 0.0}, "structure": {"cell": {"a": 7.215, "c": 18.122}, "sites": [["Na", "6c", 0, 0, 0.3083], ["Hf", "3a", 0, 0, 0], ["Te", "9d", 0.5, 0, 0.5], ["O", "18h", 0.1281, 0.8719, 0.1909], ["O", "18h", 0.1351, 0.8649, 0.9346]], "relaxed_in": "r²SCAN", "starting_structure": "a calculated one from the Alexandria database"}, "ground_state": {"method": "r²SCAN", "program": "dft", "energy_above_hull_meV_per_atom": 29, "magnetic_order": "none"}, "run_times": {"this_property": ["r²SCAN single point with band energies, 3 runs (18 atoms, 50 k-points): from 15 s (bands at 1 k-point) to 24 s (bands at 22 k-points) on 4 vCPUs (Intel Xeon), summing to 58 s.", "r²SCAN single point with band energies, 4 runs (18 atoms, 50 k-points): from 18 s (bands at 320 k-points) to 28 s (bands at 258 k-points) on 16 vCPUs, summing to 92 s.", "BoltzTraP2, band interpolation and Boltzmann transport (18 atoms, 5 bands, 468 irreducible k-points): 15 s on 4 vCPUs (Intel Xeon).", "Together these used 29 vCPU-minutes."]}}